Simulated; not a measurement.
{"formula": "CaO", "space_group": "Fm-3m", "property": "point defect", "of": {"defect": "Li on Ca's site"}, "method": {"name": "r²SCAN supercell at one k-point, searched from several starting structures in PBEsol, corrected for its size, and set against HSE06's band edges", "program": "VASP 6.6.1, with our DFT code for the band edges and the permittivity, and pydefect 0.10.1 for the correction", "known_error": "Twenty-four acceptors' levels were 0.26 eV from measured ones on average, and mostly too deep, and localised holes were up to 0.8 eV too deep; formation energies were 0.5 eV off for Schottky and Frenkel pairs, nearly all in halides, and a like calculation of neutral oxygen vacancies was 0.8 eV off."}, "notes": ["Charges from +1 to −1 were calculated, in a supercell of 54 atoms whose images lie 10.2 Å apart. There, at one mean-value k-point, away from Γ, VASP relaxed eight defect structures with PBEsol, and then, with r²SCAN, the best at each charge that the defect held. A relaxation stops, often at its first step in the second functional, once it is predicted to gain under 4 meV more in the first or 8 meV in the second, and that gain is counted. One that runs out of steps may have up to 50 meV left. The size correction (after Kumagai and Oba) uses a static permittivity of 14.0.", "The remaining notes are on the crystal's structure and ground state.", "The gap in r²SCAN is typically 20 to 30% too narrow, by our tests."], "caution": "Some of these results are doubtful; see the notes after them.", "structure": {"cell": {"a": 4.795}, "sites": [["Ca", "4a", 0, 0, 0], ["O", "4b", 0.5, 0.5, 0.5]], "relaxed_in": "r²SCAN", "starting_structure": "a measured one from the Crystallography Open Database"}, "values": {"host_band_gap_eV": 5.31, "stable_charges": [0, -1], "further_charges_may_be_stable": true, "transition_levels": [{"charges": "0/-1", "above_valence_band_eV": 0.89, "below_conduction_band_eV": 4.42, "kind": "hole localised at the defect"}], "formation_energy_with_fermi_level_at_valence_band_top_eV": {"+1": 2.37, "0": 1.68, "-1": 2.57}, "formation_energy_with_fermi_level_in_mid_gap_eV": -0.09, "growth_for_these_energies": {"favours_the_defect": "most", "chemical_potentials_from_elements_at_0_K_eV": {"Li": -2.42, "Ca": -5.34}, "in_equilibrium_with": ["O₂ gas at 1000 K and 1 bar", "solid Li₂O from the Materials Project"]}, "unpaired_electrons": {"0": 1, "-1": 0}, "capture_of_a_carrier": {"charge_before": 0, "captures": "electron", "zero_phonon_line_eV": 4.42, "relaxation_energy_eV": 0.89, "mean_phonon_energy_meV": 52, "huang_rhys_factor": 17.1, "classical_barrier_to_nonradiative_capture_eV": 3.48, "emission_peak_if_radiative_eV": 3.53, "emission_width_at_300_K_eV": 0.58}}, "ground_state": {"method": "r²SCAN", "program": "our DFT code", "energy_above_hull_meV_per_atom": 0, "magnetic_order": "none"}, "notes_on_the_results": {"notes": ["Aligned by the mean electrostatic potential, HSE06's valence-band top lies 0.72 eV below r²SCAN's, and its conduction-band bottom 0.40 eV above r²SCAN's, whose gap is 4.19 eV with the supercell's settings. Unless it is said below, a deep level stays put while those edges move, so its depth changes by that edge's shift.", "At the level (0/−1) the hole is localised on a single O (one with 5 Ca and 1 Li neighbours). Its energy is taken from the orbital that it empties, in the distorted cell with that orbital filled, since r²SCAN would spread it out, and moves with the valence-band top from r²SCAN to HSE06. It isn't known whether the defect can turn positive, since no starting structure put a second hole into the first one's distortion.", "At a charge of −1, it has 6 O at 2.42 to 2.49 Å, where Ca had 6 O at 2.40 Å. At a charge of 0 the defect has the localised hole. 74% of its orbital is on one O. The O's 5 bonds to Ca, of 2.34 to 2.37 Å, lengthen by 0.07 Å, and its bond to Li, of 2.42 Å, lengthens by 0.39 Å.", "At a charge of +1 it or the atoms near it can rearrange, but the best such structure that was found misses being stable by 0.69 eV where it comes nearest: it has 6 O at 1.98 to 2.59 Å, where Ca had 6 O at 2.40 Å, and lies 0.3 Å off the site, and 2 O atoms have moved 0.9 to 1.0 Å towards the defect's site.", "At a charge of 0 the defect can capture an electron from the conduction-band bottom, which frees 4.42 eV. The atoms then move, by 1.5 amu^½ Å in mass-weighted distance, and give 0.89 eV to phonons, so the emission peaks at 3.53 eV. Of that relaxation, 0.44 eV is the correction for the cell's size, mostly for the ions' polarisation beyond it. The motion and its forces are only those within the cell. By the forces that set off that motion, the phonons' mean energy is 52 meV, and so the Huang–Rhys factor is 17. That makes the band 0.51 eV wide at half its height in the cold, and 0.58 eV at 300 K. The two states' parabolas cross 3.5 eV up, which is the classical barrier to capture without light. Any error in HSE06's gap passes into these energies. Stiff modes rule the phonons' mean energy, so the Huang–Rhys factor is a lower bound. In our tests in GaN, this method's emission peaks were 0.15 to 0.9 eV too low.", "By this method a hole also traps itself in the perfect crystal, by 0.18 eV, so no more than the rest of its depth binds it to the defect.", "O₂ is taken as no richer than at 1000 K and 1 bar, and all else is at 0 K. With the Fermi level less than 2.74 eV below the conduction-band bottom its energy is below zero, so it would form until it had pushed the Fermi level back.", "Only the nearest neighbours are listed, so longer bonds may be left out. HSE06 often makes so wide a gap too narrow, by a few tenths of an eV or, in the widest, by over 2 eV, so levels may lie further from one edge or both than is given, and one just inside the true gap may be missed. The edges' error also passes into the formation energies of charged states, and of those with a shallow or localised carrier."]}, "run_times": {"this_property": ["Our DFT code, r²SCAN single point (2 atoms, 7×7×7 k-mesh): 4 s on 4 vCPUs (Intel Xeon).", "Our DFT code, HSE06 single point (2 atoms, 6×6×6 k-mesh): 2 s on 16 vCPUs (Intel Xeon).", "Our DFT code, r²SCAN single point with band energies (2 atoms, 9×9×9 k-mesh, bands at 4 k-points): 4 s on 4 vCPUs (Intel Xeon).", "Our DFT code, r²SCAN DFPT Γ-point phonons, permittivity and Born charges with their ground state (2 atoms, 7×7×7 k-mesh, 7×7×7 k-mesh for the density and further k-points of its own for the field's response): 7 s on 4 vCPUs (Intel Xeon).", "pydefect, finite-size charge corrections, 10 runs: 2 to 3 s each on 4 vCPUs, summing to 26 s.", "Its runs, timed or not, include those on the perfect crystal, and any on an element, but not those behind its hull of competing phases."]}}